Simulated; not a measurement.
{"formula": "CrSb", "space_group": "P6_3/mmc", "property": "Mössbauer parameters", "of": {"nucleus": "121Sb"}, "method": {"name": "r²SCAN", "program": "dft", "known_error": "In our tests its isomer shifts missed 16 measured ones by 0.5 mm/s on average, and its quadrupole couplings missed 83 measured ones of various elements, three of them Sb's, by 10% in the median."}, "notes": ["The parameters are for atoms at rest. Velocities are for the γ ray of 37.13 keV. The coupling is eQVzz, for the ground level's tabulated quadrupole moment Q of −543 mb (Stone, IAEA, INDC(NDS)-0833, 2021).", "The hyperfine field rests on the calculated magnetic order, leaves out its orbital and dipolar parts, and isn't given as a value. At Sb in Pd₂MnSb it was 15% too large (Phys. Rev. C 13, OSTI 7362589).", "The isomer shift is against InSb, from the density at the nucleus by a straight line that is fitted to the measured shifts of 16 sites. In our tests that line put InSb itself at +0.47 mm/s, and not at zero. How well it ranks similar crystals hasn't been tested.", "Spin–orbit coupling is left out, which can move the gradients at and beside Sb. In our tests it moved some heavy elements' by next to nothing, and Bi's in Bi₂Se₃ by over half.", "The gradients are those of the magnetic state, whose order, uneven filling of the orbitals or slight distortion can give a site a gradient or an asymmetry that the structure's symmetry forbids.", "The remaining notes are on the crystal's structure and ground state.", "r²SCAN can give a metal moments that are too large, or that the real one lacks, and can choose the wrong order.", "r²SCAN's large moments on Cr made several metals' volumes over 5% too large in our tests."], "values": {"sites": {"Sb": {"isomer_shift_mm_per_s": 0.84, "quadrupole_coupling_mm_per_s": -3.12, "Vzz_1e21_V_per_m2": 7.11, "asymmetry": 0.01, "Vzz_axis": "along c", "contact_hyperfine_field_T": null}}}, "structure": {"cell": {"a": 4.173, "c": 5.531}, "sites": [["Cr", "2a", 0, 0, 0], ["Sb", "2c", "1/3", "2/3", 0.25]], "relaxed_in": "r²SCAN", "starting_structure": "a calculated one from the Open Quantum Materials Database"}, "ground_state": {"method": "r²SCAN", "program": "dft", "energy_above_hull_meV_per_atom": 0, "magnetic_order": "antiferromagnetic"}, "notes_on_the_results": {"notes": ["At Sb the calculation gives a contact hyperfine field of zero.", "By Löwdin's projections, Sb's valence shell holds 1.62 s and 3.70 p electrons, of which the p orbital along the axis of Vzz holds 1.19 electrons, and the two across it 1.25 each on average. These counts move charge from anions to cations, so they compare only between sites with like neighbours, and to about 0.03 electron. In our tests an imbalance of under 0.2 electron followed the gradient poorly. In a few test crystals an s electron was worth about −19 mm/s of shift, and a p electron +1.", "The remaining notes are on the crystal's structure and ground state.", "The crystal's relaxation began in space group Pnma with 8 atoms in the primitive cell, and ended within 0.03 Å of the higher symmetry of space group P6_3/mmc."]}, "run_times": {"this_property": ["r²SCAN single point with electric field gradients, 2 runs (8 atoms, spin-polarised): 1.7 min (1,134 k-points) and 2.1 min (2,240 k-points) on 16 vCPUs (Intel Xeon).", "r²SCAN single point (8 atoms, 540 k-points, spin-polarised): 48 s on 16 vCPUs (Intel Xeon).", "Together these used 73 vCPU-minutes."]}}